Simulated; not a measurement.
{"formula": "C18H12Cl4", "space_group": "P2_1/c", "property": "band gap", "method": {"name": "HSE06, without phonons or spin–orbit coupling, but for the values that name the coupling", "program": "dft", "known_error": ""}, "notes": ["Coordinates of k are in the reciprocal axes of the conventional cell."], "structure": {"cell": {"a": 3.82, "b": 13.548, "c": 14.739, "beta": 90.68}, "sites": [["C", "4e", 0.0093, 0.0394, 0.4714], ["C", "4e", 0.1368, 0.6245, 0.1697], ["C", "4e", 0.1683, 0.5453, 0.114], ["C", "4e", 0.266, 0.7252, 0.3075], ["C", "4e", 0.2885, 0.6357, 0.2593], ["C", "4e", 0.393, 0.7363, 0.3954], ["C", "4e", 0.4107, 0.0666, 0.1077], ["C", "4e", 0.4451, 0.1564, 0.063], ["C", "4e", 0.4548, 0.5574, 0.3053], ["H", "4e", -0.0241, 0.6851, 0.1457], ["H", "4e", 0.1723, 0.102, 0.4909], ["H", "4e", 0.2809, 0.005, 0.0748], ["H", "4e", 0.3316, 0.0172, 0.6333], ["H", "4e", 0.3647, 0.6941, 0.9306], ["H", "4e", 0.4778, 0.0133, 0.7716], ["Cl", "4e", 0.0782, 0.671, 0.7574], ["Cl", "4e", 0.2838, 0.1691, 0.9534]], "relaxed_in": "r²SCAN+rVV10", "starting_structure": "a measured one from the Crystallography Open Database"}, "values": {"band_gap_eV": 2.29, "gap_type": "direct", "valence_top_at": "zone-boundary point k = (0.5, 0, 0)", "conduction_bottom_at": "zone-boundary point k = (0.5, 0, 0)", "least_direct_gap_eV": 2.29, "band_gap_with_spin_orbit_eV": 2.29}, "ground_state": {"method": "r²SCAN+rVV10", "program": "dft", "energy_above_hull_meV_per_atom": 200, "band_gap_eV": 1.77, "magnetic_order": "none"}, "notes_on_the_results": {"notes": ["Spin–orbit coupling doesn't change the gap in r²SCAN on this structure, and so is taken not to change HSE06's.", "The remaining notes are on the crystal's structure and ground state.", "Its volume ends 7% smaller than in the measured structure from which it began. The calculation leaves out thermal and zero-point expansion."]}, "run_times": {"this_property": ["HSE06 single point with band energies (68 atoms, 12 k-points, bands at 4 k-points): 84 s on 32 vCPUs (Intel Xeon).", "r²SCAN single point, 2 runs (68 atoms): 15 s (12 k-points) and 36 s (56 k-points) on 16 vCPUs (Intel Xeon).", "r²SCAN single point with band energies, 2 runs (68 atoms, 12 k-points): 10 s (bands at 29 k-points) and 23 s (bands at 5 k-points) on 16 vCPUs (AMD EPYC).", "r²SCAN+SOC single point with band energies (68 atoms, 12 k-points, with a search for the band edges over many further k-points): 2.5 min on 16 vCPUs (Intel Xeon).", "Together these used 1.8 vCPU-hours.", "Of these, the runs added for a study of the band edges with spin–orbit coupling (methods run: r²SCAN, r²SCAN+SOC) used 62 vCPU-minutes.", "A calculation may also rest on runs that weren't added for it."]}}